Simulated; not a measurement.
{"reaction": "ZnH(NHtBu) → ZnH + NHtBu", "what": "Loss of NHtBu from (tert-butylamido)hydridozinc as a radical, in the gas", "ligands": {"NHtBu": "tert-butylamido"}, "about": "Each species is calculated as one uncharged molecule in vacuum, in its lowest form found, whatever its form in a real solid, liquid or vapour. Molecules are chosen to fill series, and some have never been made.", "series": ["Loss of NHtBu from MH(NHtBu) as a radical, in the gas", "Loss of X from ZnHX as a radical, in the gas", "Loss of NHtBu from Zn(NHtBu)Z as a radical, in the gas"], "method": {"program": "The DFT code, in Gaussian basis sets, with all electrons and scalar relativity (X2C).", "structures": "Shapes, conformers and spins were searched with the learned potential OrbMol-v2. The lowest few of each spin were then relaxed in PBE0-D3(BJ), which also gave the harmonic vibrations. That used x2c-TZVPPall on C and H, and the energies' basis on other atoms.", "energies": "Single points on those structures, each with a search for lower electronic states, in x2c-TZVPPall (quadruple zeta from K on) with added diffuse functions, and with no counterpoise correction. Open shells are unrestricted, and so is a singlet where that lowers it. Each species has the spin that is lowest in ωB97M-V, which is the main method. ωB97M(2) is a double hybrid.", "CCSD(T)": "On restricted Hartree–Fock orbitals, in x2c-TZVPPall, plus MP2's change on going to x2c-QZVPPall with added diffuse functions. Hf to Hg instead have cc-pwCVTZ-PP and cc-pwCVQZ-PP, with core potentials. The valence is correlated, with any shells just under it, and the rest is frozen. It isn't extrapolated to a complete basis.", "thermal_terms": "An ideal gas at 1 bar, of rigid rotors with PBE0-D3(BJ)'s unscaled harmonic vibrations. The entropy of modes under about 100 cm⁻¹ is damped by Grimme's formula. Only one conformer counts, so entropies and free energies of floppy molecules are rough. All the methods share these terms, and the spin–orbit shift.", "charges_and_bond_orders": "Intrinsic charges and spin populations come from the DFT code's own form of intrinsic atomic orbitals, and bond orders are Wiberg–Mayer indices in similar orbitals.", "spin_orbit_coupling": "Only degenerate radicals' first-order lowering is counted, from their PBE0 orbitals, or for a free atom from the DFT code's built-in PBE atom."}, "check_against_measurements": "This reaction counts as unchecked, as the check had too few cases like it. On 36 measured main-group bond enthalpies (nearly all to H, halogens or alkyls, and none of them to Ga or In), ωB97M-V is off by a mean of 10 kJ/mol (3.1%), and passes the marks that were set beforehand.", "check_of_the_search": "Of 139 random reactions that were searched again, with 2.5 times the effort and other random starts, 0 of 263 species and 2 of 32 saddles came out over 4 kJ/mol lower. The largest fall in a barrier was 41 kJ/mol (13%). The reaction enthalpies moved by a mean of 0.1 kJ/mol (0.04%). That leaves out 1 whose repeat hadn't ended.", "products_less_reactants": {"enthalpy_at_298_K_kJ_per_mol": {"ωB97M-V": 329.5, "PBE0-D3(BJ)": 313.3, "r²SCAN-D4": 311.0, "ωB97M(2)": 340.4, "CCSD(T)": 352.1}, "agreement": "The 5 values agree on its sign. They span 41 kJ/mol, or 12% of ωB97M-V's.", "its_parts_kJ_per_mol": {"ωB97M-V electronic energy": 342.3, "spin–orbit shift": 0.0, "PBE0-D3(BJ) zero-point energy": -16.4, "heating to 298 K": 3.6}, "PBE0-D3(BJ)_entropy_at_298_K_J_per_mol_K": 157, "ωB97M-V_Gibbs_energy_at_1_bar_kJ_per_mol": {"298 K": 283, "500 K": 250, "700 K": 217}, "D3(BJ)_dispersion's_part_of_PBE0's_value_kJ_per_mol": 8.2}, "the_broken_bond_in_PBE0-D3(BJ)": {"ligand": "NHtBu", "distances_Å": {"Zn–N": 1.801}, "bond_order": 0.47, "relaxed_force_constant_N_per_m": 351, "ligand's_intrinsic_charge_e": -0.71, "ligand's_Bader_charge_e": -0.54, "electronic_energy_to_part_the_unrelaxed_fragments_kJ_per_mol": 334, "their_relaxation_afterwards_kJ_per_mol": {"the rest": -5, "the ligand": -5}}, "ceilings_on_the_rate": {"method": "A rough ceiling, as no path was searched: the equilibrium constant, times the rate at which the two products would rejoin if every collision of hard spheres 5 Å across did so, and at most kT/h. A barrier to rejoining, a change of spin or the need to line up makes the real rate lower, perhaps by powers of ten. It's the forward rate alone, in the high-pressure limit, so a small molecule at a reactor's pressure can be far slower, and a surface far faster. The rates aren't checked against measurements, and an error of 10 kJ/mol changes one 8-fold at 300 °C. The methods share their entropies, whose error can be tenfold too, and isn't in the spread.", "200 °C": {"log10_of_the_rate_per_s": {"ωB97M-V": -18.2, "PBE0-D3(BJ)": -16.5, "r²SCAN-D4": -16.2, "ωB97M(2)": -19.4, "CCSD(T)": -20.7}, "spread_across_methods_in_powers_of_ten": 4.5, "in_ωB97M-V": {"set_by": "the products' parting", "ΔH_kJ_per_mol": 329, "log10_of_the_prefactor_of_exp(−ΔH/RT)_per_s": 18.1}}, "300 °C": {"log10_of_the_rate_per_s": {"ωB97M-V": -11.9, "PBE0-D3(BJ)": -10.4, "r²SCAN-D4": -10.2, "ωB97M(2)": -12.9, "CCSD(T)": -14.0}, "spread_across_methods_in_powers_of_ten": 3.7, "in_ωB97M-V": {"set_by": "the products' parting", "ΔH_kJ_per_mol": 329, "log10_of_the_prefactor_of_exp(−ΔH/RT)_per_s": 18.0}}, "400 °C": {"log10_of_the_rate_per_s": {"ωB97M-V": -7.5, "PBE0-D3(BJ)": -6.2, "r²SCAN-D4": -6.0, "ωB97M(2)": -8.3, "CCSD(T)": -9.2}, "spread_across_methods_in_powers_of_ten": 3.2, "in_ωB97M-V": {"set_by": "the products' parting", "ΔH_kJ_per_mol": 328, "log10_of_the_prefactor_of_exp(−ΔH/RT)_per_s": 18.0}}}, "species": [{"species": "ZnH(NHtBu)", "name": "(tert-butylamido)hydridozinc", "formula": "C4H11NZn", "spin": "singlet", "starts_relaxed": {"by the learned potential": 32, "by DFT, until clearly higher": 1}, "in_PBE0-D3(BJ)": {"bonds_to_the_centre": [{"ligand": "H", "count": 1, "distances_Å": {"Zn–H": 1.503}, "bond_order": 0.63, "relaxed_force_constant_N_per_m": 238, "ligand's_intrinsic_charge_e": -0.47}, {"ligand": "NHtBu", "count": 1, "distances_Å": {"Zn–N": 1.801}, "bond_order": 0.47, "relaxed_force_constant_N_per_m": 351, "ligand's_intrinsic_charge_e": -0.71}], "angles_degrees": {"H–Zn–N": [179]}, "centre's_charge_e": {"intrinsic": 1.18, "Bader": 0.88}, "dipole_moment_D": 0.68, "highest_filled_level_eV": -6.12, "orbital_gap_eV": 5.8, "zero_point_energy_kJ_per_mol": 377.7, "entropy_at_298_K_J_per_mol_K": 378, "strongest_harmonic_infrared_bands_[cm⁻¹,km/mol]": [[512, 49], [1263, 114], [2018, 123], [3036, 47], [3125, 104]], "atoms_Å": "Zn 0.000 0.000 0.000; H -1.247 -0.648 -0.535; C 2.810 0.664 2.682; C 2.639 0.175 1.242; C 3.903 0.500 0.445; C 2.421 -1.332 1.247; N 1.483 0.805 0.630; H 2.944 1.749 2.700; H 3.682 0.210 3.160; H 1.923 0.425 3.270; H 4.789 0.044 0.893; H 4.062 1.580 0.410; H 3.804 0.141 -0.581; H 3.266 -1.853 1.700; H 2.307 -1.709 0.226; H 1.526 -1.591 1.822; H 1.572 1.809 0.598"}}, {"species": "ZnH", "name": "zinc monohydride", "formula": "HZn", "spin": "doublet", "⟨S²⟩_in_ωB97M-V": 0.756, "starts_relaxed": {"by the learned potential": 8, "by DFT, until clearly higher": 1}, "in_PBE0-D3(BJ)": {"bonds_to_the_centre": [{"ligand": "H", "count": 1, "distances_Å": {"Zn–H": 1.599}, "bond_order": 0.59, "relaxed_force_constant_N_per_m": 145, "ligand's_intrinsic_charge_e": -0.54}], "centre's_charge_e": {"intrinsic": 0.54, "Bader": 0.32}, "centre's_intrinsic_spin_population": 0.54, "dipole_moment_D": 0.49, "highest_filled_level_eV": -5.47, "orbital_gap_eV": 3.16, "zero_point_energy_kJ_per_mol": 9.4, "entropy_at_298_K_J_per_mol_K": 204, "strongest_harmonic_infrared_bands_[cm⁻¹,km/mol]": [[1575, 178]], "atoms_Å": "Zn 0.000 0.000 0.000; H -1.233 0.413 0.929"}}, {"species": "NHtBu", "name": "tert-butylaminyl radical", "formula": "C4H10N", "smiles": "CC(C)(C)[NH]", "spin": "doublet", "⟨S²⟩_in_ωB97M-V": 0.754}], "run_times": ["search over shapes, conformers and spins, with the learned potential OrbMol-v2, 3 runs (2 to 17 atoms): 16 to 116 s each on 4 vCPUs (AMD EPYC).", "PBE0-D3(BJ) relaxations and vibrations, in the DFT code (17 atoms): 117 s on 8 vCPUs (AMD EPYC).", "single points in four functionals, with PBE0's charges and bond orders, in the DFT code (17 atoms): 108 s on 8 vCPUs (AMD EPYC).", "PBE0-D3(BJ) relaxations and vibrations, in the DFT code, 2 runs (2 to 15 atoms): 15 to 48 s each on 4 vCPUs (AMD EPYC).", "single points in four functionals, with PBE0's charges and bond orders, in the DFT code, 2 runs (2 to 15 atoms): 15 to 65 s each on 4 vCPUs (AMD EPYC).", "CCSD(T) in a triple-zeta basis, and MP2 in a quadruple-zeta one, in the DFT code, 2 runs (15 to 17 atoms): 133 to 358 s each on 16 vCPUs (AMD EPYC).", "CCSD(T) in a triple-zeta basis, and MP2 in a quadruple-zeta one, in the DFT code (2 atoms): 11 s on 4 vCPUs (AMD EPYC).", "PBE0-D3(BJ) single points of the two unrelaxed fragments, in the DFT code (15 atoms): 10 s on 4 vCPUs (AMD EPYC)."]}